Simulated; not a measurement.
{"formula": "Nd(OH)2Cl", "space_group": "P2_1/m", "property": "Seebeck coefficient against doping and temperature", "of": {"carriers": "holes"}, "method": {"name": "Boltzmann equation at a constant relaxation time, on r²SCAN's bands with spin–orbit coupling", "program": "VASP 6.6.1 and BoltzTraP2 26.3.1", "known_error": "In our only tests with gaps over 1 eV in r²SCAN, on three oxides and TiCoSb, whose gaps reach 2.2 eV, it fell short of all 14 measured coefficients, typically by a third."}, "notes": ["The bands are VASP's, with its own PAW files, since our DFT code can't give spin–orbit coupling with the PAW files that we made to hold 4f in the core. So their gap without the coupling can differ from the ground state's.", "BoltzTraP2 interpolated the bands from 200 k-points that symmetry leaves distinct, and misses further points near the edges by about 1 meV.", "Each mass is that of one parabolic band with as many holes and the same conductivity or Seebeck coefficient.", "The values without an axis are for grains of all orientations side by side. In so low a symmetry the axes are the conductivity's principal ones, which are found anew at each doping and temperature.", "While one sign of carrier conducts, the coefficient depends on how the relaxation time changes with energy, and not on its length. The second set of values has scattering in proportion to the density of states, which in doped crystals missed measurements by more, nearly always falling short, and sometimes had the wrong sign.", "Doping only moves the Fermi level in the static crystal's bands, which is crude at 10²¹ per cm³. Phonon drag and polarons are left out, and whether the crystal can be so doped or so heated isn't calculated.", "The remaining notes are on the crystal's structure and ground state.", "Nd is calculated as trivalent, with its 4f electrons held in the core, so their moment and levels are left out. Its PAW file is pslibrary's, regenerated with an added f projector that was set by agreement with VASP.", "The gap in r²SCAN is usually too narrow, but the 4f levels that are left out, above all Pr's and Tb's, can really lie inside a wide gap, and make the real one narrower still."], "caution": "Some of these results are doubtful; see the notes after them.", "values": {"net_doping_per_cm3": [1e+18, 1e+19, 1e+20, 1e+21], "seebeck_coefficient_microvolt_per_K": {"300 K": [563, 367, 196, 103], "600 K": [716, 518, 327, 167], "900 K": [786, 588, 392, 208]}, "seebeck_coefficient_with_scattering_by_density_of_states_microvolt_per_K": {"300 K": [468, 273, 101, 26], "600 K": [595, 397, 208, 73], "900 K": [676, 478, 284, 119]}, "seebeck_coefficient_by_axis_microvolt_per_K": {"best conducting": {"300 K": [541, 345, 172, 98], "600 K": [698, 501, 312, 166], "900 K": [781, 583, 388, 210]}, "second": {"300 K": [581, 386, 211, 106], "600 K": [728, 530, 338, 172], "900 K": [797, 599, 402, 215]}, "third": {"300 K": [590, 396, 223, 104], "600 K": [729, 531, 337, 161], "900 K": [781, 583, 386, 196]}}, "conductivity_over_relaxation_time_1e18_per_ohm_m_s": {"300 K": [0.017, 0.17, 1.5, 12], "600 K": [0.013, 0.13, 1.2, 11], "900 K": [0.01, 0.1, 1.0, 9.5]}, "conductivity_over_relaxation_time_by_axis_1e18_per_ohm_m_s": {"best conducting": {"300 K": [0.026, 0.26, 2.2, 13], "600 K": [0.016, 0.16, 1.5, 12], "900 K": [0.013, 0.13, 1.2, 11]}, "second": {"300 K": [0.014, 0.14, 1.3, 12], "600 K": [0.012, 0.12, 1.2, 11], "900 K": [0.01, 0.1, 1.0, 9.6]}, "third": {"300 K": [0.011, 0.11, 1.1, 10], "600 K": [0.01, 0.1, 1.0, 9.1], "900 K": [0.0084, 0.084, 0.83, 7.6]}}, "fermi_level_below_the_valence_band_top_eV": {"300 K": [-0.1, -0.04, 0.03, 0.14], "600 K": [-0.28, -0.16, -0.04, 0.11], "900 K": [-0.49, -0.32, -0.13, 0.06]}, "conductivity_mass_in_electron_masses": {"300 K": [1.6, 1.7, 1.8, 2.4], "600 K": [2.2, 2.2, 2.3, 2.6], "900 K": [2.7, 2.7, 2.7, 3.0]}, "seebeck_mass_in_electron_masses": {"300 K": [1.7, 1.7, 2.0, 3.7], "600 K": [2.8, 2.8, 2.9, 3.6], "900 K": [3.2, 3.2, 3.3, 3.4]}, "highest_power_factor_over_relaxation_time_1e10_W_per_m_K2_s": {"300 K": 12, "600 K": 30, "900 K": 41}, "doping_at_that_power_factor_per_cm3": {"300 K": 1e+21, "600 K": 1e+21, "900 K": 1e+21}, "seebeck_coefficient_at_that_power_factor_microvolt_per_K": {"300 K": 103, "600 K": 167, "900 K": 208}, "gap_of_these_bands_eV": 5.42}, "structure": {"cell": {"a": 6.226, "b": 3.889, "c": 6.863, "beta": 113.37}, "sites": [["Nd", "2e", 0.188, 0.25, 0.3655], ["O", "2e", 0.0754, 0.25, 0.6654], ["O", "2e", 0.6008, 0.25, 0.419], ["H", "2e", 0.202, 0.25, 0.8041], ["H", "2e", 0.6128, 0.25, 0.2831], ["Cl", "2e", 0.747, 0.25, 0.9412]], "relaxed_in": "r²SCAN", "starting_structure": "a measured one from the Crystallography Open Database"}, "ground_state": {"method": "r²SCAN", "program": "our DFT code", "energy_above_hull_meV_per_atom": 0, "magnetic_order_without_4f_moments": "none"}, "notes_on_the_results": {"notes": ["The bands have a gap of 5.42 eV, against a gap of 5.45 eV without spin–orbit coupling. The 4f electrons of Nd are held in the core. That leaves out their moments, which would scatter the carriers, and their levels, which may lie in the gap and trap them.", "Within 0.3 eV of their top, the valence bands have maxima at Γ (one valley) and at Γ (one valley, 0.15 eV lower).", "The highest power factor is sought among the dopings of 10¹⁷ to 10²¹ per cm³ that give the coefficient the carriers' own sign, and leave the Fermi level within 0.5 eV of the gap. At 300, 600 and 900 K it is still rising at one of those limits.", "The remaining notes are on the crystal's structure and ground state.", "An estimate puts this formula's other structure higher. It rests on a stored DFT result in VASP's r²SCAN, shifted by a fit to the scale of our DFT code's r²SCAN. Only the shift depends on a structure that a learned potential relaxed."]}, "run_times": {"this_property": ["VASP, r²SCAN single point, 2 runs (12 atoms): 29 s (36 k-points, light settings) and 61 s (120 k-points) on 4 vCPUs (AMD EPYC).", "VASP, r²SCAN single point with band energies (12 atoms, 60 k-points, bands at 152 k-points): 3.5 min on 4 vCPUs (AMD EPYC).", "VASP, r²SCAN+SOC single point with band energies, 3 runs (12 atoms, 60 k-points): from 3.9 min (bands at 12 k-points) to 11 min (bands at 140 k-points) on 16 vCPUs (Intel Xeon), summing to 24 min.", "BoltzTraP2, band interpolation and Boltzmann transport (12 atoms, 10 bands, 200 irreducible k-points): 4 s on 4 vCPUs (AMD EPYC).", "BoltzTraP2, band interpolation and search for valleys (12 atoms, 10 bands, 200 irreducible k-points): 2 s on 4 vCPUs (AMD EPYC).", "Together these used 6.8 vCPU-hours."]}}